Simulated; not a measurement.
{"formula": "AlI2Cl", "space_group": "Cm", "property": "relaxed structure and formation energy", "method": {"name": "r²SCAN+rVV10", "program": "our DFT code", "known_error": "On crystals of molecules or chains in our tests, it missed measured formation enthalpies by 0.07 eV per atom and volumes by 3% on average. Its competing phases and elements may have used any of our builds. Put on one zero, their energies agreed within 0.13 meV per atom in nine of ten, but about one magnetic run in fifty ended in another state."}, "notes": ["The values with spin–orbit coupling rest on a further run, with no atom moved. All the others leave it out. In our tests on six compounds, our DFT code and VASP differed by 0.01 eV per atom on average in the coupling's effect on the formation energy.", "The hull is built from a list of measured and predicted phases of these elements, in the same method. Most of those were relaxed by a learned potential and then loosely by DFT, which in a few left the potential's cell as it was.", "A label such as I1 counts that element's sites, in the structure's order.", "The formation energy is relative to fcc Al, solid I₂ and Cl₂ molecules.", "Our list of phases has no other structure of this formula, so none was compared.", "The gap of a halide in r²SCAN+rVV10 is typically 25 to 35% too narrow, by our tests."], "structure": {"cell": {"a": 13.761, "b": 4.05, "c": 5.896, "beta": 116.76}, "sites": [["Al", "2a", 0, 0, 0], ["I", "2a", 0.1726, 0, 0.967], ["I", "2a", 0.5007, 0, 0.2931], ["Cl", "2a", 0.853, 0, 0.6642]], "relaxed_in": "r²SCAN+rVV10", "before_relaxation": {"source": "a calculated one from the Alexandria database", "space_group": "Cm", "cell": {"a": 15.086, "b": 4.118, "c": 6.513, "beta": 114.18}, "sites": [["Al", "2a", 0, 0, 0], ["I", "2a", 0.1546, 0, 0.9508], ["I", "2a", 0.4974, 0, 0.2651], ["Cl", "2a", 0.8675, 0, 0.7123]]}}, "values": {"formation_energy_eV_per_atom": -1.054, "energy_above_hull_meV_per_atom": 55, "cohesive_energy_eV_per_atom": 3.04, "band_gap_eV": 2.93, "gap_is_direct": false, "least_direct_gap_eV": 2.95, "density_g_per_cm3": 3.58, "volume_Å3_per_atom": 36.67, "magnetic_order": "none", "formation_energy_with_spin_orbit_eV_per_atom": -1.042, "band_gap_with_spin_orbit_eV": 2.84, "least_direct_gap_with_spin_orbit_eV": 2.86, "dimensions_of_bonding": 1, "is_polar": true, "nearest_neighbours_Å": {"Al–Cl": 2.1, "Al–I": 2.47}, "neighbours": {"Al": "1 Cl at 2.10 Å and 3 I (1 at 2.47 and 2 at 2.66 Å) [AlClI₃ tetrahedron, angles 99 to 119°]", "I1": "1 Al at 2.47 Å", "I2": "2 Al at 2.66 Å (99° apart)", "Cl": "1 Al at 2.10 Å"}, "lowest_mixture_of_other_formulas": [{"formula": "AlI3", "space_group": "P2_1/c", "share_of_atoms": 0.667, "formation_energy_eV_per_atom": -0.735, "structure_is_from": "the Materials Project"}, {"formula": "AlCl3", "space_group": "C2/m", "share_of_atoms": 0.333, "formation_energy_eV_per_atom": -1.856, "structure_is_from": "the Materials Project"}], "energy_above_that_mixture_meV_per_atom": 55}, "notes_on_the_results": {"notes": ["DFT reaches this structure both by itself and after a learned potential has taken the relaxation's first steps. No distortion of lower symmetry was looked for, except any that an order of spins or orbitals brings, so the crystal may be unstable against one.", "Through its 3 I and 1 Cl, Al shares corners with 2 Al (Al–I–Al 99°).", "The strongest bonds, judged by their lengths, form chains, and the shortest contact between those is I–I at 4.03 Å.", "No moments survive from a start with parallel spins.", "The band gap is indirect, from the zone-boundary point k = (1, 0, 0) to Γ. The least direct gap lies at the zone-boundary point k = (1, 0, 0). Here k is in the reciprocal axes of the conventional cell."]}, "run_times": {"relaxation_and_ground_state": ["The learned potential PET-MAD, first guess at the structure, which DFT may not use (4 atoms): 20 s on 4 vCPUs (AMD EPYC).", "Our DFT code, r²SCAN+rVV10 single point, 3 runs (4 atoms): from 6 s (48 k-points) to 11 s (48 k-points, spin-polarised) on 4 vCPUs (Intel Xeon), summing to 27 s.", "Our DFT code, r²SCAN+rVV10 relaxation, 3 runs (4 atoms): from 11 s (36 k-points, 6 steps) to 24 s (64 k-points, 9 steps) on 4 vCPUs (Intel Xeon), summing to 51 s.", "Our DFT code, r²SCAN+rVV10 relaxation (4 atoms, 243 k-points, 2 steps): 13 s on 16 vCPUs (Intel Xeon).", "Our DFT code, r²SCAN+rVV10 single point with band energies, 2 runs (4 atoms, 64 k-points): 11 s (bands at 21 k-points) and 19 s (bands at 131 k-points) on 4 vCPUs (Intel Xeon).", "Our DFT code, r²SCAN+rVV10+SOC single point with band energies (4 atoms, 48 k-points, bands at 12 k-points): 18 s on 4 vCPUs (Intel Xeon).", "Together these used 13 vCPU-minutes."]}}